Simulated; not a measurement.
{"formula": "CoZnSb6", "space_group": "C2/m", "property": "orbital make-up of the electronic states", "method": {"name": "r²SCAN+rVV10, with Löwdin's projections of the states", "program": "our DFT code", "known_error": "In our tests on 61 crystals, our DFT code and VASP agreed within 0.05 eV on a centre and 1 point on a share nine times in ten, but another choice of orbitals often changes a share by 10 to 60% of itself, and typically moves a centre by 0.1 eV, or by 0.3 for an early metal's d and 0.7 for a metal's p."}, "notes": ["Our DFT code projects the states on free atoms' orbitals, made orthogonal by Löwdin's method, and our own script averages over energy, so counts and shares are approximate.", "A shell's centre is the mean energy of the middle 80% of its filled states, over all its element's atoms, and its marks are the means around their 10% and 90% points. Its count includes its share of the bonds, so a formally empty shell has one too.", "In our tests against measurement (in arXiv:1505.05245 and arXiv:2007.11150), r²SCAN put the d states of Zn and Cd 1.6 to 3.2 eV too high.", "Energies are from the Fermi level, and states are counted down to −12 eV, or −17 for Zn 3d, Sb 5s and Sb 5p. A shell may have gaps between its marks, so its centre is a mean and needn't be a level. Weight in a distant band can pull a mark far out, and the centre too.", "Densities of states are of both spins, and are converged to about 5%, except beside narrow peaks and in dips. Those at the Fermi level are averaged over about 0.1 eV, so beside a steep edge they take in its tail.", "The rest of the states lies in shells that aren't named, such as most elements' outer s, or in no orbital, as between the atoms. Most metals' empty p shells aren't projected on, so their neighbours' counts and shares take in part of that weight.", "These states are calculated without spin–orbit coupling, which would split Sb 5p.", "The remaining notes are on the crystal's structure and ground state.", "r²SCAN puts the magnetic metals Cr, Fe and Co too low in energy beside many of their compounds, so one that has been made can seem unstable, most of all where that element is among its competing phases."], "values": {"filled_shells": {"Co 3d": {"electrons_per_atom": 8.0, "centre_eV": -1.88, "lower_mark_eV": -3.4, "upper_mark_eV": -0.9}, "Zn 3d": {"electrons_per_atom": 9.9, "centre_eV": -7.62, "lower_mark_eV": -8.0, "upper_mark_eV": -7.4}, "Sb 5s": {"electrons_per_atom": 1.8, "centre_eV": -9.39, "lower_mark_eV": -11.9, "upper_mark_eV": -4.4}, "Sb 5p": {"electrons_per_atom": 3.4, "centre_eV": -3.24, "lower_mark_eV": -7.6, "upper_mark_eV": -0.9}}, "states_at_the_fermi_level_per_eV_per_atom": 0.37, "mean_states_per_eV_per_atom_in_ranges_from_the_fermi_level": {"−1.5 to 0 eV": 0.59, "−0.3 to 0 eV": 0.45, "0 to 0.3 eV": 0.38, "0 to 1.5 eV": 0.39}, "shares_at_the_fermi_level_percent": {"Sb 5p": 67, "Co 3d": 18, "Sb 5s": 8, "Zn 3d": 1, "the rest": 5}, "states_at_the_fermi_level_per_eV_per_atom_of_its_element": {"Co 3d": 0.54, "Zn 3d": 0.035, "Sb 5s": 0.041, "Sb 5p": 0.34}}, "structure": {"cell": {"a": 13.14, "b": 9.211, "c": 9.377, "beta": 134.29}, "sites": [["Co", "4e", 0.25, 0.25, 0], ["Zn", "4f", 0.25, 0.25, 0.5], ["Sb", "4i", 0.1483, 0, 0.2924], ["Sb", "4i", 0.1574, 0, 0.9861], ["Sb", "8j", 0.0163, 0.3408, 0.6697], ["Sb", "8j", 0.156, 0.3436, 0.1418]], "relaxed_in": "r²SCAN+rVV10", "starting_structure": "a calculated one from the Alexandria database"}, "ground_state": {"method": "r²SCAN+rVV10", "program": "our DFT code", "energy_above_hull_meV_per_atom": 111, "magnetic_order": "none"}, "notes_on_the_results": {"notes": ["Within 1.5 eV of the Fermi level the density of states, per eV and atom and averaged over about 0.1 eV, is highest (1.18) at the lower end of that range. Within 1.5 eV of the Fermi level it is lowest (0.22) at +0.75 eV."]}, "run_times": {"this_property": ["Our DFT code, r²SCAN+rVV10 single point with density of states (16 atoms, 6×6×6 k-mesh, 10×10×10 k-mesh for the density of states): 2.4 min on 16 vCPUs (AMD EPYC)."]}}